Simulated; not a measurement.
{"formula": "AgCuS", "space_group": "Pnma", "property": "point defect", "of": {"defect": "Cu on Ag's site"}, "method": {"name": "r²SCAN supercell at one k-point, searched from several starting structures in PBEsol, corrected for its size, and set against HSE06's band edges", "program": "VASP 6.6.1, with our DFT code for the band edges and the permittivity, and pydefect 0.10.1 for the correction"}, "notes": ["Charges from +2 to −2 were calculated, in a supercell of 48 atoms whose images lie 10.3 Å apart. There, at one mean-value k-point, away from Γ, VASP relaxed 16 defect structures with PBEsol, and then, with r²SCAN, the best at each charge that the defect held. A relaxation stops, often at its first step in the second functional, once it is predicted to gain under 4 meV more in the first or 8 meV in the second, and that gain is counted. One that runs out of steps may have up to 50 meV left. The size correction (after Kumagai and Oba) uses a static permittivity of 12 to 22 by axis.", "Aligned by the mean electrostatic potential, HSE06's valence-band top lies 0.68 eV below r²SCAN's, and its conduction-band bottom 0.12 eV below r²SCAN's, whose gap is 0.66 eV with the supercell's settings. Unless it is said below, a deep level stays put while those edges move, so its depth changes by that edge's shift.", "Where Cu has a partly filled d or f shell, its levels are less sure, since r²SCAN misplaces such a shell.", "An electron that might trap itself beside it wasn't sought. Only the nearest neighbours are listed, so longer bonds may be left out.", "The remaining notes are on the crystal's structure and ground state.", "A measured crystal that otherwise matches it is reported with a distortion to a lower symmetry, which the calculated one lacks.", "r²SCAN puts Cu's and Ag's filled d levels too high, so such a compound's gap is typically 0.6 to 1.1 eV too narrow, and can close."], "values": {"host_band_gap_eV": 1.22, "stable_charges": [0], "transition_levels": [], "formation_energy_with_fermi_level_at_valence_band_top_eV": {"0": 0.23, "-2": 3.12}, "formation_energy_with_fermi_level_in_mid_gap_eV": 0.23, "growth_for_these_energies": {"favours_the_defect": "most", "chemical_potentials_from_elements_at_0_K_eV": {"Cu": -0.17, "Ag": 0.0}, "in_equilibrium_with": ["the phases into which the crystal would decompose, in its place", "elemental Ag", "solid Cu₃S₂ (structure by analogy)", "solid CuS from our own calculations"]}, "opposite_growth": {"chemical_potentials_from_elements_at_0_K_eV": {"Cu": -0.21, "Ag": 0.0}, "in_equilibrium_with": ["the phases into which the crystal would decompose, in its place", "elemental Ag", "solid Ag₂S from the Materials Project", "solid CuS from our own calculations"], "adds_to_formation_energy_eV": 0.05}}, "structure": {"cell": {"a": 8.156, "b": 3.98, "c": 6.577}, "sites": [["Ag", "4c", 0.0127, 0.25, 0.1787], ["Cu", "4c", 0.24, 0.25, 0.8015], ["S", "4c", 0.2268, 0.25, 0.4519]], "relaxed_in": "r²SCAN", "starting_structure": "a measured one from the Crystallography Open Database"}, "ground_state": {"method": "r²SCAN", "program": "our DFT code", "energy_above_hull_meV_per_atom": 17, "magnetic_order": "none"}, "notes_on_the_results": {"notes": ["The defect is neutral at every Fermi level, with no level in the gap. No negative state was found to be stable in the gap (though the crossing (0/−2) lies only 0.22 eV inside the conduction band).", "At a charge of 0, it has 2 S at 2.22 Å and 4 Cu at 2.71 to 2.95 Å, where Ag had 2 S at 2.50 Å and 4 Cu at 2.87 to 2.95 Å.", "At a charge of −2 it or the atoms near it can rearrange, but the best such structure that was found misses being stable by 0.45 eV where it comes nearest: it has 2 S at 2.14 to 2.17 Å and 2 Cu at 2.52 Å, where Ag had 2 S at 2.50 Å and 4 Cu at 2.87 to 2.95 Å (of which 2 Cu are now 3.32 to 3.42 Å away), and lies 0.7 Å off the site, and one S atom has moved 0.7 Å towards the defect's site.", "These energies put the crystal 17 meV per atom above its competing phases of other formulas, which is within the functional's error, so it is taken as level with them, which narrows the chemical potentials' range or fixes them.", "The remaining notes are on the crystal's structure and ground state.", "The crystal's relaxation began in space group Pmc2_1 with 12 atoms in the primitive cell, and ended within 0.03 Å of the higher symmetry of space group Pnma."], "on_the_method": {"known_error": "This sort of defect wasn't checked systematically, but donors' levels deeper than 0.1 eV were 0.4 eV from measured ones on average, and anion vacancies' 0.6 eV; formation energies were 0.5 eV off for Schottky and Frenkel pairs, nearly all in halides, and a like calculation of neutral oxygen vacancies was 0.8 eV off."}}, "run_times": {"this_property": ["Our DFT code, r²SCAN single point (12 atoms, 54 k-points): 10 s on 4 vCPUs (AMD EPYC).", "Our DFT code, HSE06 single point with band energies (12 atoms, 72 k-points, bands at 2 k-points): 2.3 min on 16 vCPUs (AMD EPYC).", "Our DFT code, r²SCAN single point with band energies (12 atoms, 108 k-points, bands at 4 k-points): 13 s on 4 vCPUs (AMD EPYC).", "Our DFT code, r²SCAN DFPT Γ-point phonons, permittivity and Born charges with their ground state (12 atoms, 200 k-points, further k-points of its own for the field's response): 2.1 min on 16 vCPUs (AMD EPYC).", "pydefect, finite-size charge corrections, 14 runs: 2 to 4 s each on 4 vCPUs (AMD EPYC), summing to 48 s.", "Its runs, timed or not, include those on the perfect crystal, and any on an element, but not those behind its hull of competing phases."]}}